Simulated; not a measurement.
{"formula": "CaHoCuS3", "space_group": "Cmcm", "property": "orbital make-up of the electronic states", "method": {"name": "r²SCAN, with Löwdin's projections of the states", "program": "our DFT code", "known_error": "In our tests on 61 crystals, our DFT code and VASP agreed within 0.05 eV on a centre and 1 point on a share nine times in ten, but another choice of orbitals often changes a share by 10 to 60% of itself, and typically moves a centre by 0.1 eV, or by 0.3 for an early metal's d and 0.7 for a metal's p."}, "notes": ["Our DFT code projects the states on free atoms' orbitals, made orthogonal by Löwdin's method, and our own script averages over energy, so counts and shares are approximate.", "A shell's centre is the mean energy of the middle 80% of its filled states, over all its element's atoms, and its marks are the means around their 10% and 90% points. Its count includes its share of the bonds, so a formally empty shell has one too.", "Energies are from the valence-band top, and states are counted down to −12 eV, or −17 for Ho 5d and S 3p. A shell may have gaps between its marks, so its centre is a mean and needn't be a level. Weight in a distant band can pull a mark far out, and the centre too.", "The shares of the highest filled and the lowest empty state are means over any states that are degenerate with them. Those within 0.3 eV can differ, since a flatter band nearby can outweigh that state.", "The rest of the states lies in shells that aren't named, such as most elements' outer s, or in no orbital, as between the atoms. Most metals' empty p shells aren't projected on, so their neighbours' counts and shares take in part of that weight.", "The empty d shell of Ca is projected on for the shares, and not for the counts.", "The d shells of Ca and Ho are wide enough to take in part of the neighbours' states, so their weight in the filled states can be too high.", "The remaining notes are on the crystal's structure and ground state.", "Ho is calculated as trivalent, with its 4f electrons held in the core, so their moment and levels are left out. Its PAW file is pslibrary's, regenerated with an added f projector that was set by agreement with VASP.", "r²SCAN puts Cu's and Ag's filled d levels too high, so such a compound's gap is typically 0.6 to 1.1 eV too narrow, and can close."], "structure": {"cell": {"a": 3.831, "b": 12.573, "c": 10.169}, "sites": [["Ca", "4c", 0, 0.2463, 0.25], ["Ho", "4a", 0, 0, 0], ["Cu", "4c", 0, 0.5233, 0.25], ["S", "4c", 0, 0.9146, 0.25], ["S", "8f", 0, 0.3603, 0.5748]], "relaxed_in": "r²SCAN", "starting_structure": "a calculated one from the Alexandria database"}, "values": {"filled_shells": {"Ho 5d": {"electrons_per_atom": 2.0, "centre_eV": null, "lower_mark_eV": null, "upper_mark_eV": -1.1}, "Cu 3d": {"electrons_per_atom": 9.7, "centre_eV": -2.01, "lower_mark_eV": -3.7, "upper_mark_eV": -0.7}, "S 3p": {"electrons_per_atom": 5.0, "centre_eV": -3.03, "lower_mark_eV": -4.7, "upper_mark_eV": -0.9}}, "shares_within_0.3_eV_of_the_valence_band_top_percent": {"S 3p": 54, "Cu 3d": 40, "Ho 5d": 2, "Ca 3d": 2, "the rest": 2}, "shares_within_0.3_eV_of_the_conduction_band_bottom_percent": {"Ho 5d": 55, "Ca 3d": 24, "S 3p": 8, "Cu 3d": 5, "the rest": 7}, "shares_of_the_highest_filled_state_percent": {"S 3p": 63, "Cu 3d": 34, "Ca 3d": 1, "the rest": 3}, "shares_of_the_lowest_empty_state_percent": {"Ho 5d": 54, "Ca 3d": 24, "Cu 3d": 7, "S 3p": 7, "the rest": 7}}, "ground_state": {"method": "r²SCAN", "program": "our DFT code", "energy_above_hull_meV_per_atom": 0, "magnetic_order_without_4f_moments": "none"}, "notes_on_the_results": {"notes": ["Part of Ho 5d lies far down, among the s bands, which pull its lower mark down to −12.6 eV, and can pull its centre too, which comes out at −4.16 eV, so neither is given as a value."]}, "run_times": {"this_property": ["Our DFT code, r²SCAN single point with density of states, 2 runs (12 atoms, 147 k-points, 1,350-point k-mesh for the density of states): 42 to 52 s each on 16 vCPUs (Intel Xeon).", "Of these, the runs added for the analysis of the shells (methods run: r²SCAN) used 14 vCPU-minutes.", "Of these, the runs added for the analysis of the band edges (methods run: r²SCAN) used 11 vCPU-minutes.", "A calculation may also rest on runs that weren't added for it."]}}